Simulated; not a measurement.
{"formula": "WO2Cl2", "space_group": "Pmc2_1", "property": "point defect", "of": {"defect": "C on O's site", "site": ["O", "2a", 0, 0.4925, 0.483]}, "method": {"name": "r²SCAN+rVV10 supercell at one k-point, searched from several starting structures in PBEsol, corrected for its size, and set against HSE06's band edges", "program": "VASP 6.6.1, with our DFT code for the band edges and the permittivity, and pydefect 0.10.1 for the correction", "known_error": "Twenty-four acceptors' levels were 0.26 eV from measured ones on average, and mostly too deep; formation energies were 0.5 eV off for Schottky and Frenkel pairs, nearly all in halides, and a like calculation of neutral oxygen vacancies was 0.8 eV off."}, "notes": ["Charges from +4 to −2 were calculated, in a supercell of 50 atoms whose images lie 10.9 Å apart. There, at one mean-value k-point, away from Γ, VASP relaxed 25 defect structures with PBEsol, and then, with r²SCAN+rVV10, the best at each charge that the defect held. A relaxation stops, often at its first step in the second functional, once it is predicted to gain under 4 meV more in the first or 8 meV in the second, and that gain is counted. One that runs out of steps may have up to 50 meV left. The size correction (after Kumagai and Oba) uses a static permittivity of 3.9 to 8.9 by axis. Of two sites it is on the one that is lowest at a charge of −2, by 0.27 eV in PBEsol. Its other charges were started only there, and on another site its levels may differ.", "The remaining notes are on the crystal's structure and ground state.", "The gap in r²SCAN+rVV10 is typically 20 to 30% too narrow, by our tests."], "caution": "Some of these results are doubtful; see the notes after them.", "structure": {"cell": {"a": 7.978, "b": 3.865, "c": 7.623}, "sites": [["W", "2a", 0, 0.0554, 0], ["O", "2a", 0, 0.0071, 0.2308], ["O", "2a", 0, 0.4925, 0.483], ["Cl", "4c", 0.2838, 0.0165, 0.4664]], "relaxed_in": "r²SCAN+rVV10", "starting_structure": "a calculated one from the Materials Project"}, "values": {"stable_charges": null, "transition_levels": null, "formation_energy_with_fermi_level_at_valence_band_top_eV": null, "formation_energy_with_fermi_level_in_mid_gap_eV": null}, "ground_state": {"method": "r²SCAN+rVV10", "program": "our DFT code", "energy_above_hull_meV_per_atom": 17, "magnetic_order": "none"}, "notes_on_the_results": {"notes": ["The band edges are HSE06's, by our DFT code, 3.2 eV apart. Aligned by the mean electrostatic potential, HSE06's valence-band top lies 0.54 eV below r²SCAN+rVV10's, and its conduction-band bottom 0.24 eV above r²SCAN+rVV10's, whose gap is 2.41 eV with the supercell's settings. These values leave out spin–orbit coupling, which narrows the ground state's gap by 0.07 eV. Unless it is said below, a deep level stays put while those edges move, so its depth changes by that edge's shift.", "The defect's levels aren't settled, since at a charge of +4 the whole cell rearranged. Started from the same rearrangement, the perfect supercell gains nothing that matters in PBEsol, so the rearrangement is the defect's own, and reaches too far for this cell.", "The study goes on without counting those runs of the defect, so none of the numbers below is settled. As the Fermi level rises through the gap, the defect's charge goes from +4 to +3, then +2, then 0, then −2. (+4/+3) lies 0.84 eV above the valence-band top and 2.36 eV below the conduction-band bottom. (+3/+2) lies 1.40 eV above the valence-band top and 1.80 eV below the conduction-band bottom. (+2/0) lies 2.38 eV above the valence-band top and 0.82 eV below the conduction-band bottom. It takes more than one electron at once, but there the charge +1 lies 0.08 eV higher, so near that a negative U isn't shown. (0/−2) lies 2.69 eV above the valence-band top and 0.51 eV below the conduction-band bottom. It takes more than one electron at once (negative U), and there the charge −1 lies 0.22 eV higher.", "At a charge of −2, it has 2 W at 1.85 to 1.88 Å, where O had 2 W at 1.75 to 2.12 Å. At a charge of 0, it has 1 Cl at 1.76 Å and 2 W at 1.90 to 2.32 Å, where O had 2 W at 1.75 to 2.12 Å, and lies 0.5 Å off the site, and one Cl atom has moved 1.0 Å towards the defect's site. At a charge of +2, it has 2 Cl at 1.68 Å and 1 W at 1.95 Å, where O had 2 W at 1.75 to 2.12 Å (of which 1 W is now 4.58 Å away), and lies 2.4 Å off the site, and 2 Cl atoms have moved 1.4 to 1.8 Å off their sites. At a charge of +3, with one unpaired electron and 53% of the atoms' spin on one W and one C, it has 2 Cl at 1.66 Å, where O had 2 W at 1.75 to 2.12 Å (of which 2 W are now 2.06 to 4.61 Å away), and lies 2.5 Å off the site, and one Cl atom has moved 1.9 Å off its site. At a charge of +4, it has 2 Cl at 1.63 Å, where O had 2 W at 1.75 to 2.12 Å (of which 2 W are now 2.19 to 4.49 Å away), and lies 2.4 Å off the site, and one Cl atom has moved 1.9 Å off its site.", "Formation energy, not settled: 2.88 eV with the Fermi level in mid-gap (−2.56 eV at the valence-band top and 3.42 eV at the conduction-band bottom), with chemical potentials, counted from the elements at 0 K, of 0.00 eV for C and −2.54 eV for O, in equilibrium with elemental C, solid WOCl₄ from the Materials Project and solid W₁₇O₄₇ from the Materials Project. By these energies the crystal can't form from Cl₂ and O₂ at 1000 K and 1 bar (−1.20 eV for Cl and −1.10 eV for O), so the growth that needs the least of those gases is taken, whether or not it is the best. Where the energy is below zero, the defect would form until it had moved the Fermi level.", "At a charge of +3 the defect can capture an electron from the conduction-band bottom, which frees 1.80 eV. Its luminescence isn't settled, since its levels aren't, so these numbers are only for information. The atoms then move, by 4.2 amu^½ Å in mass-weighted distance, and give 0.43 eV to phonons, so the emission peaks at 1.37 eV. Of that relaxation, 0.12 eV is the correction for the cell's size, mostly for the ions' polarisation beyond it. The motion and its forces are only those within the cell. By the forces that set off that motion, the phonons' mean energy is 64 meV, and so the Huang–Rhys factor is 6.7. That makes the band 0.39 eV wide at half its height in the cold, and 0.43 eV at 300 K. The two states' parabolas cross 1.1 eV up, which is the classical barrier to capture without light. Any error in HSE06's gap passes into these energies.", "At a charge of +4 at least one starting structure didn't settle, or rearranged the whole cell, and is left out. Not every starting structure settled in the search for a distortion that traps an electron at a charge of +2, so a lower state at a charge of +1 may have been missed.", "These further numbers aren't settled. Another state at a charge of +4 isn't counted, since the whole cell rearranged. If it is counted, then by r²SCAN+rVV10's own states, at +4, +3, +2, +1, 0, −1 and −2, (+4/+2) lies 1.10 eV below the conduction-band bottom. The formation energy in mid-gap is then 1.88 eV, under the conditions of growth that favour the defect most.", "No charge more positive than +4 was calculated, though it may reach one, so a level may be missing, and the formation energy too high. At a charge of +2, +3 and +4 it has moved so far that it is really an interstitial beside a vacancy. Only the nearest neighbours are listed, so longer bonds may be left out.", "The remaining notes are on the crystal's structure and ground state.", "The crystal lies 17 meV per atom above another structure of this formula, one from our own calculations in space group Cc."]}, "run_times": {"this_property": ["Our DFT code, r²SCAN single point, 2 runs (10 atoms): 11 s (40 k-points) and 18 s (160 k-points) on 4 vCPUs (AMD EPYC).", "Our DFT code, r²SCAN single point with band energies, 2 runs (10 atoms, 40 k-points): 12 s (bands at 20 k-points) and 24 s (bands at 69 k-points) on 4 vCPUs (AMD EPYC).", "Our DFT code, HSE06 single point with band energies (10 atoms, 54 k-points, bands at 4 k-points): 63 s on 16 vCPUs (AMD EPYC).", "Our DFT code, r²SCAN single point with band energies (10 atoms, 108 k-points, bands at 4 k-points): 10 s on 4 vCPUs (AMD EPYC).", "Our DFT code, r²SCAN DFPT Γ-point phonons, permittivity and Born charges with their ground state (10 atoms, 72 k-points, further k-points of its own for the field's response): 33 s on 16 vCPUs (AMD EPYC).", "pydefect, finite-size charge corrections, 30 runs: 2 to 3 s each on 4 vCPUs (AMD EPYC), summing to 79 s.", "Its runs, timed or not, include those on the perfect crystal, and any on an element, but not those behind its hull of competing phases."]}}